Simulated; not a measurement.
{"formula": "Fe3P", "space_group": "I-4", "property": "the elastic constants, and the bulk, shear and Young's moduli, in a hybrid", "method": {"name": "small strains in a hybrid, starting from the crystal as relaxed in HSEsol", "program": "dft", "run_in": "HSEsol", "as_run": ["There are no elastic constants in HSEsol. A strained cell's energy doesn't fit a stress that is linear in the strain, as happens near an instability. That was in r²SCAN at HSEsol's lattice, where the cells are first relaxed, so none was run in HSEsol."], "in_general": "The crystal is strained slightly along each independent direction, in the hybrid that relaxed it and its own magnetic order. Each cell's atoms are relaxed on a coarse k-mesh, and r²SCAN's change of stress on a fine one corrects for that, except in a magnetic or correlated insulator, or where a strain nearly closes r²SCAN's gap. The moduli are Hill's means at 0 K. The DFT code relaxes the crystal and each strained cell's atoms, and gives the stresses. Our own scripts combine them and fit the constants."}, "structure": {"cell": {"a": 9.115, "c": 4.46}, "sites": [["Fe", "8g", 0.0117, 0.1459, 0.2413], ["Fe", "8g", 0.0851, 0.5981, 0.019], ["Fe", "8g", 0.191, 0.7086, 0.4801], ["P", "8g", 0.0224, 0.208, 0.7361]], "relaxed_in": "HSEsol", "starting_structure": "a calculated one from the Materials Project"}, "values": {"bulk_modulus_in_GPa": null, "shear_modulus_in_GPa": null, "Young's_modulus_in_GPa": null}, "notes_on_the_results": {"notes": ["There are no elastic constants in HSEsol. A strained cell's energy doesn't fit a stress that is linear in the strain, as happens near an instability. That was in r²SCAN at HSEsol's lattice, where the cells are first relaxed, so none was run in HSEsol."]}, "run_times": {"this_calculation": ["r²SCAN relaxation in a fixed cell for the elastic constants, 5 runs (16 atoms, 10×10×10 k-mesh, spin-polarised): from 20 min (8 steps) to 2.7 h (15 steps) on 16 vCPUs, summing to 5.4 h."]}}